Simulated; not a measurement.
{"formula": "HgZnSe2", "space_group": "I-42d", "property": "relaxed structure and formation energy", "method": {"name": "r²SCAN+rVV10", "program": "dft", "known_error": "On compounds with a large volume per atom in our tests, it missed measured formation enthalpies by 0.06 eV per atom and volumes by 1.7% on average. Its competing phases and elements may have used any of our builds. Put on one zero, their energies agreed within 0.13 meV per atom in nine of ten, but about one magnetic run in fifty ended in another state."}, "notes": ["A learned potential took the relaxation's first steps, and DFT finished it. No distortion of lower symmetry was looked for, except any that an order of spins or orbitals brings, so the crystal may be unstable against one.", "The values with spin–orbit coupling rest on a further run, with no atom moved. All the others leave it out.", "The hull is built from a list of measured and predicted phases of these elements, in the same method. Most of those were relaxed by a learned potential and then loosely by DFT, which in a few left the potential's cell as it was.", "The formation energy is relative to solid Hg, hcp Zn and trigonal Se."], "caution": "Some of these results are doubtful; see the notes after them.", "values": {"formation_energy_eV_per_atom": -0.524, "energy_above_hull_meV_per_atom": 17, "cohesive_energy_eV_per_atom": 2.48, "band_gap_eV": 0.44, "gap_is_direct": true, "least_direct_gap_eV": 0.44, "density_g_per_cm3": 6.92, "volume_Å3_per_atom": 25.42, "magnetic_order": "none", "formation_energy_with_spin_orbit_eV_per_atom": -0.53, "band_gap_with_spin_orbit_eV": 0.36, "least_direct_gap_with_spin_orbit_eV": 0.36, "dimensions_of_bonding": 3, "is_polar": false, "nearest_neighbours_Å": {"Zn–Se": 2.44, "Hg–Se": 2.66}, "neighbours": {"Hg": "4 Se at 2.66 Å [HgSe₄ tetrahedron, angles 107 to 114°]", "Zn": "4 Se at 2.44 Å [ZnSe₄ tetrahedron]", "Se": "2 Zn at 2.44 Å and 2 Hg at 2.66 Å"}, "lowest_mixture_of_other_formulas": [{"formula": "HgSe", "space_group": "P3_221", "share_of_atoms": 0.5, "formation_energy_eV_per_atom": -0.254, "structure_is_from": "the Materials Project"}, {"formula": "ZnSe", "space_group": "F-43m", "share_of_atoms": 0.5, "formation_energy_eV_per_atom": -0.828, "structure_is_from": "the Materials Project"}], "energy_above_that_mixture_meV_per_atom": 17}, "structure": {"cell": {"a": 5.914, "c": 11.631}, "sites": [["Hg", "4a", 0, 0, 0], ["Zn", "4b", 0, 0, 0.5], ["Se", "8d", 0.2815, 0.25, 0.125]], "relaxed_in": "r²SCAN+rVV10", "before_relaxation": {"source": "a calculated one from the Alexandria database", "space_group": "I-42d", "cell": {"a": 6.018, "c": 11.87}, "sites": [["Hg", "4a", 0, 0, 0], ["Zn", "4b", 0, 0, 0.5], ["Se", "8d", 0.2811, 0.25, 0.125]]}}, "notes_on_the_results": {"notes": ["With a gap as narrow as this crystal's, r²SCAN+rVV10 can put the wrong valley lowest, as it does in Ge.", "Through its 4 Se, Hg shares corners with 4 Hg (Hg–Se–Hg 102°) and 8 Zn. Through its 4 Se, Zn shares corners with 8 Hg and 4 Zn (Zn–Se–Zn 116°).", "The HgSe in the mixture lies 24 meV per atom below its usual form, which is in space group F-43m (COD 9000047).", "Only estimates put some other structures of this formula higher, so one may still be lower. They rest partly on a stored DFT result in the DFT code's r²SCAN, shifted by a fit to the scale of the DFT code's r²SCAN+rVV10, and partly on a structure that a learned potential relaxed, and DFT didn't. The nearest are in space groups P-4m2 and R3m, and are estimated to lie about 10 and 25 meV per atom higher.", "The relaxed crystal is itself among the listed phases, one from Alexandria.", "No moments survive from a start with parallel spins.", "The band gap is direct, at Γ.", "Spin–orbit coupling changes the gap by at most a third, and on average narrows the direct gaps by under a third of the least one, so the bands are taken not to be inverted by it.", "In r²SCAN+rVV10, a gap as narrow as this crystal's is often half the real one, or less."]}, "run_times": {"relaxation_and_ground_state": ["The learned potential PET-MAD, first guess at the structure, which DFT may not use (8 atoms): 12 s on 4 vCPUs (AMD EPYC).", "r²SCAN+rVV10 single point, 4 runs (8 atoms): from 9 s (75 k-points) to 17 s (75 k-points, spin-polarised) on 4 vCPUs (AMD EPYC), summing to 56 s.", "r²SCAN+rVV10 relaxation (8 atoms, 5×5×5 k-mesh, 5 steps): 24 s on 4 vCPUs (AMD EPYC).", "r²SCAN+rVV10 single point with band energies, 2 runs (8 atoms, 147 k-points): 11 s (bands at 3 k-points) and 23 s (bands at 70 k-points) on 4 vCPUs (AMD EPYC).", "r²SCAN+rVV10+SOC single point with band energies, 2 runs (8 atoms, 75 k-points): 13 s (bands at 7 k-points) and 17 s (with a search for the band edges over many further k-points) on 16 vCPUs (AMD EPYC).", "Together these used 16 vCPU-minutes."]}}